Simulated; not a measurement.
{"formula": "Lu6Si4O17", "space_group": "P2/c", "property": "refractive index and optical absorption", "method": {"name": "r²SCAN by independent particles, moved to HSE06's gap, without excitons, local fields, phonons or spin–orbit coupling", "program": "dft", "known_error": "In our tests on 54 crystals with direct gaps over 1.2 eV, it missed the refractive index measured below the gap by 3% on average, while Abbe numbers were about a quarter too high, and absorption near the edge was often only half the measured."}, "notes": ["r²SCAN puts lutetium's filled 4f level too high, so it may form the valence top here or mix into it, where a real crystal's doesn't.", "The onsets share the error of HSE06's gap. In our tests on 19 crystals other than halides to which it gave over 6 eV, HSE06 missed the measured gap, mostly an edge of absorption, by 0.65 eV on average, and was usually too narrow.", "The remaining notes are on the crystal's structure and ground state.", "The gap in r²SCAN is typically 20 to 30% too narrow, by our tests."], "structure": {"cell": {"a": 10.612, "b": 6.734, "c": 10.361, "beta": 112.04}, "sites": [["Lu", "4g", 0.0745, 0.1557, 0.4277], ["Lu", "4g", 0.3264, 0.4013, 0.6989], ["Lu", "4g", 0.4531, 0.2526, 0.0339], ["Si", "4g", 0.1139, 0.3664, 0.8952], ["Si", "4g", 0.2773, 0.0793, 0.2356], ["O", "2e", 0, 0.5466, 0.25], ["O", "4g", 0.0565, 0.1696, 0.9455], ["O", "4g", 0.1335, 0.1427, 0.2477], ["O", "4g", 0.1432, 0.4524, 0.5066], ["O", "4g", 0.2531, 0.3296, 0.8692], ["O", "4g", 0.2565, 0.0983, 0.6227], ["O", "4g", 0.3478, 0.2709, 0.1909], ["O", "4g", 0.3902, 0.0186, 0.3875], ["O", "4g", 0.4813, 0.4162, 0.61]], "relaxed_in": "r²SCAN", "starting_structure": "a guess, made by putting other elements into another crystal's structure, and relaxing or resizing it with learned potentials"}, "values": {"refractive_index_at_long_wavelengths": 1.78, "electronic_permittivity": 3.15, "refractive_index_at_589_nm": 1.79, "refractive_index_at_589_nm_by_polarisation": {"nearly perpendicular to the bc plane": 1.78, "along b": 1.79, "at 10° from c": 1.8}, "birefringence_at_long_wavelengths": 0.019, "birefringence_at_589_nm": 0.02, "abbe_number": 63, "onset_of_direct_absorption_at_1_per_μm_eV": 6.57, "onset_above_band_gap_eV": 0.32, "onset_of_direct_absorption_at_10_per_μm_eV": 7.69, "direct_absorption_at_589_nm_per_μm": 0, "efficiency_of_an_ideal_solar_cell_0.5_μm_thick_by_direct_absorption_percent": 0.0}, "ground_state": {"method": "r²SCAN", "program": "dft", "energy_above_hull_meV_per_atom": 2, "magnetic_order": "none"}, "notes_on_the_results": {"notes": ["Every transition is moved up by 1.23 eV, which makes the least direct gap 6.25 eV, as in HSE06. That is also its band gap.", "The transition across r²SCAN's least direct gap, at Γ, is weak: its Kane energy 2|p|²/m is 0.67 eV, as a mean over polarisations. The first transition at that point whose mean Kane energy is 1 eV or more lies 1.61 eV higher.", "Direct absorption that is under 1 per μm, but can still matter in a thick piece, begins at the least direct gap of 6.25 eV.", "Some polarisation reaches 1 per μm at 6.30 eV, and at 6.81 eV all of them do, a spread of 0.52 eV. The first polarisation lies along c and the last along b, 90° apart.", "Up to 13 eV, the mean ε₂, smoothed, has a peak of 4.2 at 12.5 eV."]}, "run_times": {"this_property": ["HSE06 single point with band energies (54 atoms, 12 k-points, bands at 6 k-points): 68 s on 32 vCPUs (AMD EPYC).", "r²SCAN single point with independent-particle optics, 2 runs (54 atoms, 32 k-points): 61 s (1 k-point for the optics, 157 empty bands) and 30 min (211 empty bands) on 16 vCPUs (AMD EPYC).", "Together these used 8.8 vCPU-hours."]}}